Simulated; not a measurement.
{"formula": "YTiIr", "space_group": "P4/nmm", "property": "magnetic ground state among collinear orders", "method": {"name": "r²SCAN", "program": "dft", "known_error": "On metals with no moment on V to Ni or in an f shell in our tests, it told rightly whether a magnet has a net moment or is an antiferromagnet in 4 of 7, gave moments to 7 of 18 that have no magnetic order, and made weak magnets' moments several times too large. Its competing phases and elements may have used any of our builds. Put on one zero, their energies agreed within 0.13 meV per atom in nine of ten, but about one magnetic run in fifty ended in another state."}, "notes": ["The values leave out spin–orbit coupling."], "caution": "Some of these results are doubtful; see the notes after them.", "values": {"magnetic_order": "none", "kind_of_order_is_decided_in_this_method": true, "net_moment_μB_per_formula_unit": 0.0}, "structure": {"origin_choice": 2, "cell": {"a": 4.361, "c": 6.602}, "sites": [["Y", "2c", 0.25, 0.25, 0.3577], ["Ti", "2a", 0.75, 0.25, 0], ["Ir", "2c", 0.25, 0.25, 0.7995]], "relaxed_in": "r²SCAN", "starting_structure": "a calculated one from the Alexandria database"}, "ground_state": {"method": "r²SCAN", "program": "dft", "energy_above_hull_meV_per_atom": 34}, "notes_on_the_results": {"notes": ["The crystal lies 34 meV per atom above another structure of this formula, one from our own calculations in space group Pnma.", "No lower state came from starting with parallel or opposed spins. The first, coarse run had moments, which died in the relaxation."]}}